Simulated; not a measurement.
{"formula": "RuSb2", "space_group": "Pnnm", "property": "the band gap in LAK, TASK, mTASK or HLE17, semilocal stand-ins for a hybrid", "method": {"name": "a meta-GGA made for gaps, starting from the crystal as relaxed in r²SCAN", "program": "VASP 6.6.1", "settings": {"functional": "HLE17"}, "run_in": "HLE17", "in_general": "Each meta-GGA is self-consistent on the ground state's structure and magnetic order, without spin–orbit coupling. In our tests against measured gaps, mean errors for s–p semiconductors and wide-gap insulators were: TASK +0.1 and −0.5 eV, mTASK +0.4 and +0.5, LAK −0.2 and −2.4, HLE17 −0.3 and −1.7, and r²SCAN −0.6 and −2.5. All were low for oxides with empty d shells, and TASK averaged −0.7 in oxides and fluorides. VASP gives the levels, and our own scripts find the band edges. Any check in GPAW calls Libxc through a wrapper of our own for LAK and HLE17, and makes some of its PAW files afresh.", "caveats": ["HLE17's authors scaled its exchange and correlation empirically, partly to match semiconductors' measured band gaps, and this crystal may have been among those used."]}, "values": {"band_gap_in_HLE17_in_eV": 0.07, "excess_of_the_least_direct_gap_over_the_band_gap_in_HLE17_in_eV": 0.33}, "structure": {"cell": {"a": 5.979, "b": 6.714, "c": 3.214}, "sites": [["Ru", "2a", 0, 0, 0], ["Sb", "4g", 0.1825, 0.3588, 0]], "relaxed_in": "r²SCAN", "starting_structure": "a measured one from the Crystallography Open Database"}, "notes_on_the_results": {"notes": ["Band gap in HLE17, by VASP, on the structure that r²SCAN gave: 0.07 eV, indirect, from the zone-boundary point k = (0.5, 0.5, 0.5) to a point near k = (0, 0, 0.29). The least direct gap is 0.40 eV, at a point near k = (0, 0.3, 0.27). Here k is in the reciprocal axes of the conventional cell.", "Band gap in r²SCAN itself, by our DFT code in the ground state: 0.15 eV, indirect, from the zone-boundary point k = (0.5, 0.5, 0.5) to a point near k = (0, 0, 0.28)."]}, "run_times": {"this_calculation": ["VASP, HLE17 ground state and band-edge search (6 atoms, 160 k-points): 3.0 min on 16 vCPUs (Intel Xeon)."]}}